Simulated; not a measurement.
{"formula": "CaLaPdSn2", "space_group": "C2/m", "property": "orbital make-up of the electronic states", "method": {"name": "r²SCAN, with Löwdin's projections of the states", "program": "our DFT code", "known_error": "In our tests on 61 crystals, our DFT code and VASP agreed within 0.05 eV on a centre and 1 point on a share nine times in ten, but another choice of orbitals often changes a share by 10 to 60% of itself, and typically moves a centre by 0.1 eV, or by 0.3 for an early metal's d and 0.7 for a metal's p."}, "notes": ["Our DFT code projects the states on free atoms' orbitals, made orthogonal by Löwdin's method, and our own script averages over energy, so counts and shares are approximate.", "A shell's centre is the mean energy of the middle 80% of its filled states, over all its element's atoms, and its marks are the means around their 10% and 90% points. Its count includes its share of the bonds, so a formally empty shell has one too.", "Energies are from the Fermi level, and states are counted down to −12 eV, or −17 for La 5d, Sn 5s and Sn 5p. A shell may have gaps between its marks, so its centre is a mean and needn't be a level. Weight in a distant band can pull a mark far out, and the centre too.", "Densities of states are of both spins, and are converged to about 5%, except beside narrow peaks and in dips. Those at the Fermi level are averaged over about 0.1 eV, so beside a steep edge they take in its tail.", "The rest of the states lies in shells that aren't named, such as most elements' outer s, or in no orbital, as between the atoms. Most metals' empty p shells aren't projected on, so their neighbours' counts and shares take in part of that weight.", "The empty d shell of Ca is projected on for the shares, and not for the counts.", "The d shells of Ca and La are wide enough to take in part of the neighbours' states, so their weight in the filled states and at the Fermi level can be too high.", "The f shell of La is empty in the free atom, so its count is mixed in from other states, and its weight in the filled states and at the Fermi level depends much on the projection.", "These states are calculated without spin–orbit coupling, which would split Sn 5p."], "structure": {"cell": {"a": 11.242, "b": 4.754, "c": 11.4, "beta": 118.1}, "sites": [["Ca", "4i", 0.1829, 0, 0.1103], ["La", "4i", 0.0085, 0, 0.3286], ["Pd", "4i", 0.2723, 0, 0.6528], ["Sn", "4i", 0.3506, 0, 0.4411], ["Sn", "4i", 0.4813, 0, 0.1188]], "relaxed_in": "r²SCAN", "starting_structure": "a calculated one from the Open Quantum Materials Database"}, "values": {"filled_shells": {"La 5d": {"electrons_per_atom": 2.2, "centre_eV": -2.07, "lower_mark_eV": -6.3, "upper_mark_eV": -0.3}, "La 4f": {"electrons_per_atom": 0.2, "centre_eV": -1.54, "lower_mark_eV": -4.2, "upper_mark_eV": -0.2}, "Pd 4d": {"electrons_per_atom": 9.3, "centre_eV": -2.97, "lower_mark_eV": -3.8, "upper_mark_eV": -1.7}, "Sn 5s": {"electrons_per_atom": 1.4, "centre_eV": -7.3, "lower_mark_eV": -8.5, "upper_mark_eV": -3.8}, "Sn 5p": {"electrons_per_atom": 3.1, "centre_eV": -2.02, "lower_mark_eV": -4.3, "upper_mark_eV": -0.5}}, "states_at_the_fermi_level_per_eV_per_atom": 0.43, "mean_states_per_eV_per_atom_in_ranges_from_the_fermi_level": {"−1.5 to 0 eV": 0.67, "−0.3 to 0 eV": 0.49, "0 to 0.3 eV": 0.33, "0 to 1.5 eV": 0.46}, "shares_at_the_fermi_level_percent": {"Sn 5p": 37, "La 5d": 30, "Ca 3d": 11, "Pd 4d": 11, "La 4f": 3, "Sn 5s": 1, "the rest": 6}, "states_at_the_fermi_level_per_eV_per_atom_of_its_element": {"Ca 3d": 0.24, "La 5d": 0.65, "La 4f": 0.075, "Pd 4d": 0.23, "Sn 5s": 0.015, "Sn 5p": 0.41}}, "ground_state": {"method": "r²SCAN", "program": "our DFT code", "energy_above_hull_meV_per_atom": 0, "magnetic_order": "none"}, "notes_on_the_results": {"notes": ["Within 1.5 eV of the Fermi level the density of states, per eV and atom and averaged over about 0.1 eV, is highest (0.97) at +0.95 eV. It stays above half of that from +0.78 to +1.28 eV. Within 1.5 eV of the Fermi level it is lowest (0.18) at +0.55 eV."]}, "run_times": {"this_property": ["Our DFT code, r²SCAN single point with density of states, 2 runs (10 atoms, 8×8×8 k-mesh, 15×15×15 k-mesh for the density of states): 1.9 to 2.1 min each on 16 vCPUs (AMD EPYC).", "Of these, the runs added for the analysis of the shells (methods run: r²SCAN) used 31 vCPU-minutes.", "Of these, the runs added for the analysis of the Fermi level (methods run: r²SCAN) used 34 vCPU-minutes.", "A calculation may also rest on runs that weren't added for it."]}}